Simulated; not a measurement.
{"formula": "Th3SnC", "space_group": "Cmcm", "property": "orbital make-up of the electronic states", "method": {"name": "r²SCAN, with Löwdin's projections of the states", "program": "our DFT code", "known_error": "In our tests on 61 crystals, our DFT code and VASP agreed within 0.05 eV on a centre and 1 point on a share nine times in ten, but another choice of orbitals often changes a share by 10 to 60% of itself, and typically moves a centre by 0.1 eV, or by 0.3 for an early metal's d and 0.7 for a metal's p."}, "notes": ["Our DFT code projects the states on free atoms' orbitals, made orthogonal by Löwdin's method, and our own script averages over energy, so counts and shares are approximate.", "A shell's centre is the mean energy of the middle 80% of its filled states, over all its element's atoms, and its marks are the means around their 10% and 90% points. Its count includes its share of the bonds, so a formally empty shell has one too.", "Energies are from the Fermi level, and states are counted down to −12 eV, or −17 for Th 6d, Sn 5s, Sn 5p and C 2p. A shell may have gaps between its marks, so its centre is a mean and needn't be a level. Weight in a distant band can pull a mark far out, and the centre too.", "Densities of states are of both spins, and are converged to about 5%, except beside narrow peaks and in dips. Those at the Fermi level are averaged over about 0.1 eV, so beside a steep edge they take in its tail.", "The rest of the states lies in shells that aren't named, such as most elements' outer s, or in no orbital, as between the atoms. Most metals' empty p shells aren't projected on, so their neighbours' counts and shares take in part of that weight.", "The d shell of Th is wide enough to take in part of the neighbours' states, so its weight in the filled states and at the Fermi level can be too high.", "The f shell of Th is empty in the free atom, so its count is mixed in from other states, and its weight in the filled states and at the Fermi level depends much on the projection.", "These states are calculated without spin–orbit coupling, which would split Sn 5p, Th 5f and Th 6d."], "values": {"filled_shells": {"Th 6d": {"electrons_per_atom": 2.7, "centre_eV": -1.91, "lower_mark_eV": null, "upper_mark_eV": -0.3}, "Th 5f": {"electrons_per_atom": 0.4, "centre_eV": -1.51, "lower_mark_eV": -4.7, "upper_mark_eV": -0.2}, "Sn 5s": {"electrons_per_atom": 1.3, "centre_eV": -7.36, "lower_mark_eV": -7.8, "upper_mark_eV": -5.5}, "Sn 5p": {"electrons_per_atom": 2.8, "centre_eV": -2.05, "lower_mark_eV": -3.6, "upper_mark_eV": -0.7}, "C 2p": {"electrons_per_atom": 3.0, "centre_eV": -2.4, "lower_mark_eV": -3.6, "upper_mark_eV": -1.2}}, "states_at_the_fermi_level_per_eV_per_atom": 0.74, "mean_states_per_eV_per_atom_in_ranges_from_the_fermi_level": {"−1.5 to 0 eV": 0.8, "−0.3 to 0 eV": 0.82, "0 to 0.3 eV": 0.72, "0 to 1.5 eV": 0.97}, "shares_at_the_fermi_level_percent": {"Th 6d": 62, "Th 5f": 18, "Sn 5p": 8, "C 2p": 3, "Sn 5s": 1, "the rest": 8}, "states_at_the_fermi_level_per_eV_per_atom_of_its_element": {"Th 6d": 0.76, "Th 5f": 0.22, "Sn 5s": 0.027, "Sn 5p": 0.31, "C 2p": 0.099}}, "structure": {"cell": {"a": 3.983, "b": 12.775, "c": 10.323}, "sites": [["Th", "4c", 0, 0.0454, 0.25], ["Th", "8f", 0, 0.3717, 0.0425], ["Sn", "4c", 0, 0.7517, 0.25], ["C", "4a", 0, 0, 0]], "relaxed_in": "r²SCAN", "starting_structure": "a calculated one from the Alexandria database"}, "ground_state": {"method": "r²SCAN", "program": "our DFT code", "energy_above_hull_meV_per_atom": 30, "magnetic_order": "none"}, "notes_on_the_results": {"notes": ["Part of Th 6d lies far down, among the s bands, which pull its lower mark down to −6.1 eV, so that isn't given as a value.", "Within 1.5 eV of the Fermi level the density of states, per eV and atom and averaged over about 0.1 eV, is highest (1.42) at the upper end of that range. Within 1.5 eV of the Fermi level it is lowest (0.58) at −0.90 eV."]}, "run_times": {"this_property": ["Our DFT code, r²SCAN single point with density of states (10 atoms, 324 k-points, 2,023-point k-mesh for the density of states): 74 s on 16 vCPUs (Intel Xeon)."]}}